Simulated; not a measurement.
{"formula": "Rh2PdSn", "space_group": "I4/mmm", "property": "band gap", "method": {"name": "HSE06, without phonons or spin–orbit coupling", "program": "dft", "known_error": "In our tests HSE06 closed several narrow gaps, of up to 0.3 eV, and an optical one of 0.75 eV. A zero can also be false where the real crystal has a lower symmetry."}, "caution": "The crystal's structure or ground state is in some doubt; see the notes after the results.", "values": {"band_gap_eV": 0.0}, "structure": {"cell": {"a": 4.118, "c": 7.277}, "sites": [["Rh", "4d", 0, 0.5, 0.25], ["Pd", "2a", 0, 0, 0], ["Sn", "2b", 0, 0, 0.5]], "relaxed_in": "r²SCAN", "starting_structure": "a calculated one from the Alexandria database"}, "ground_state": {"method": "r²SCAN", "program": "dft", "energy_above_hull_meV_per_atom": 68, "band_gap_eV": 0.0, "band_gap_with_spin_orbit_eV": 0.0, "magnetic_order": "ferromagnetic", "kind_of_order_is_decided_in_this_method": false}, "notes_on_the_results": {"notes": ["Neither spin has a gap at the Fermi level in HSE06.", "The remaining notes are on the crystal's structure and ground state.", "The magnetic order is undecided, since the lowest states are too close to rank with confidence. DFT often gives a metal weak moments that the real one lacks, so this one's may not be real."]}, "run_times": {"this_property": ["HSE06 single point with band energies (4 atoms, 245 k-points, bands at 11 k-points, spin-polarised): 22 s on 16 vCPUs (AMD EPYC)."]}}